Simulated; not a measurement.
{"formula": "LiCdZn2F8", "space_group": "C2/m", "property": "relaxed structure and formation energy", "method": {"name": "r²SCAN", "program": "dft", "known_error": "On oxides and halides in our tests, it missed measured formation enthalpies by 0.07 eV per atom and volumes by 1% on average. Its competing phases and elements may have used any of our builds. Put on one zero, their energies agreed within 0.13 meV per atom in nine of ten, but about one magnetic run in fifty ended in another state."}, "notes": ["The hull is built from a list of measured and predicted phases of these elements, in the same method. Most of those were relaxed by a learned potential and then loosely by DFT, which in a few left the potential's cell as it was.", "The states at the Fermi level are averaged over about 0.1 eV.", "A label such as F1 counts that element's sites, in the structure's order.", "The formation energy is relative to bcc Li, hcp Cd, hcp Zn and F₂ molecules.", "Our list of phases has no other structure of this formula, so none was compared.", "Without a U, r²SCAN can turn an insulating oxide or halide with moments into a metal.", "r²SCAN can give a metal moments that are too large, or that the real one lacks, and can choose the wrong order."], "caution": "Some of these results are doubtful; see the notes after them.", "structure": {"cell": {"a": 6.874, "b": 6.593, "c": 6.327, "beta": 91.57}, "sites": [["Li", "2a", 0, 0, 0], ["Cd", "2c", 0, 0, 0.5], ["Zn", "4i", 0.5005, 0, 0.7641], ["F", "4i", 0.3057, 0, 0.0045], ["F", "4i", 0.3202, 0, 0.5091], ["F", "8j", 0.0013, 0.2094, 0.7647]], "relaxed_in": "r²SCAN", "before_relaxation": {"source": "a calculated one from the Alexandria database", "space_group": "C2/m", "cell": {"a": 7.032, "b": 6.736, "c": 6.438, "beta": 91.28}, "sites": [["Li", "2a", 0, 0, 0], ["Cd", "2c", 0, 0, 0.5], ["Zn", "4i", 0.4999, 0, 0.7631], ["F", "4i", 0.3078, 0, 0.004], ["F", "4i", 0.3208, 0, 0.5069], ["F", "8j", 0.0013, 0.2077, 0.7631]]}}, "values": {"formation_energy_eV_per_atom": -2.418, "energy_above_hull_meV_per_atom": 34, "cohesive_energy_eV_per_atom": 3.47, "band_gap_eV": 0.0, "states_at_fermi_level_per_eV_per_atom": 0.34, "unenhanced_sommerfeld_coefficient_mJ_per_K2_per_mol_of_atoms": 0.81, "density_g_per_cm3": 4.66, "volume_Å3_per_atom": 11.94, "magnetic_order": "ferromagnetic", "kind_of_order_is_decided_in_this_method": false, "net_moment_μB_per_formula_unit": 1.0, "dimensions_of_bonding": 3, "is_polar": false, "nearest_neighbours_Å": {"Zn–F": 1.92, "Li–F": 2.03, "Cd–F": 2.17}, "neighbours": {"Li": "6 F (4 at 2.03 and 2 at 2.10 Å) [LiF₆ octahedron, angles 86 to 94°]", "Cd": "6 F (4 at 2.17 and 2 at 2.20 Å) [CdF₆ octahedron, angles 79 to 101°]", "Zn": "6 F at 1.92 to 2.15 Å [ZnF₆ octahedron, uneven bonds, angles 73 to 102°]", "F1": "2 Zn at 1.95 and 2.05 Å and 1 Li at 2.10 Å", "F2": "2 Zn at 2.01 and 2.15 Å and 1 Cd at 2.20 Å", "F3": "1 Zn at 1.92 Å, 1 Li at 2.03 Å and 1 Cd at 2.17 Å"}, "shortest_distances_of_other_pairs_Å": {"Zn–Zn": 2.99, "Li–Cd": 3.16, "Li–Zn": 3.62, "Cd–Zn": 3.7}, "lowest_mixture_of_other_formulas": [{"formula": "ZnF2", "space_group": "P4_2/mnm", "share_of_atoms": 0.5, "formation_energy_eV_per_atom": -2.591, "structure_is_from": "the Materials Project"}, {"formula": "CdF2", "space_group": "Fm-3m", "share_of_atoms": 0.25, "formation_energy_eV_per_atom": -2.495, "structure_is_from": "the Materials Project"}, {"formula": "LiF", "space_group": "Fm-3m", "share_of_atoms": 0.167, "formation_energy_eV_per_atom": -3.171, "structure_is_from": "the Materials Project"}, {"formula": "F2", "space_group": "C2/c", "share_of_atoms": 0.083, "formation_energy_eV_per_atom": -0.048, "structure_is_from": "the Materials Project"}], "energy_above_that_mixture_meV_per_atom": 34}, "notes_on_the_results": {"notes": ["DFT reaches this structure both by itself and after a learned potential has taken the relaxation's first steps. No distortion of lower symmetry was looked for, except any that an order of spins or orbitals brings, so the crystal may be unstable against one.", "A rougher run with slight opposed spins ended close enough in energy to parallel spins that those may not be the lowest, so the kind of order isn't decided.", "Through its 6 F, Li shares edges with 2 Cd, and corners with 8 Zn. Through its 6 F, Cd shares edges with 2 Li, and corners with 8 Zn. Through its 6 F, Zn shares edges with 2 Zn, and corners with 4 Li and 4 Cd.", "Its Fermi level lies about 0.4 eV below a gap of about 4.7 eV, with 1 hole between them for every 12 atoms."]}, "run_times": {"relaxation_and_ground_state": ["The learned potential PET-MAD, first guess at the structure, which DFT may not use (12 atoms): 14 s on 4 vCPUs (AMD EPYC).", "r²SCAN single point, 7 runs (12 atoms): from 10 s (147 k-points, light settings) to 43 s (147 k-points, spin-polarised, light settings) on 4 vCPUs (Intel Xeon), summing to 2.7 min.", "r²SCAN single point, 4 runs (24 atoms, 72 k-points, spin-polarised, light settings): 5 to 15 s each on 16 vCPUs, summing to 37 s.", "r²SCAN relaxation, 5 runs (12 atoms): from 12 s (96 k-points, spin-polarised, 6 steps) to 22 s (256 k-points, spin-polarised, 8 steps) on 16 vCPUs, summing to 88 s.", "r²SCAN single point with band energies, 2 runs (12 atoms, 640 k-points, spin-polarised): 26 s (bands at 12 k-points) and 44 s (bands at 411 k-points) on 16 vCPUs (Intel Xeon).", "Together these used 64 vCPU-minutes."]}}